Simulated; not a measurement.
{"formula": "In2Sn", "space_group": "I4/mmm", "property": "electric field gradients and quadrupole couplings", "method": {"name": "r²SCAN", "program": "dft", "known_error": "In our tests on 74 crystals, 83 quadrupole couplings of various elements lay typically 10% from the measured ones, and within 25% four times in five, though small ones can be far off."}, "notes": ["The gradients are for atoms at rest. Vzz is the tensor's principal value of largest size. A coupling is the size of eQVzz/h, for the isotope's tabulated quadrupole moment Q (Stone, IAEA, INDC(NDS)-0833, 2021).", "Spin–orbit coupling is left out, which can move the gradients at and beside In and Sn. In our tests it moved some heavy elements' by next to nothing, and Bi's in Bi₂Se₃ by over half.", "The remaining notes are on the crystal's structure and ground state.", "r²SCAN puts grey tin, the reference for Sn, about 0.1 eV per atom too far below white tin, the metal (against the real difference in Mehl et al., arXiv:2010.07168). So a metal's formation energy can be about 0.1 eV too high for each Sn atom, as our fit to measured intermetallics also finds, with a wide scatter. That changes its energy above the hull only where elemental Sn is a competing phase."], "caution": "Some of these results are doubtful; see the notes after them.", "values": {"sites": {"In": {"Vzz_1e21_V_per_m2": 3.19, "asymmetry": 0.0, "Vzz_axis": "along c", "isotope": "115In", "quadrupole_coupling_size_MHz": 59.5, "highest_NQR_line_MHz": 9.92}, "Sn": {"Vzz_1e21_V_per_m2": 3.93, "asymmetry": 0.0}}}, "structure": {"cell": {"a": 3.232, "c": 15.382}, "sites": [["In", "4e", 0, 0, 0.3334], ["Sn", "2a", 0, 0, 0]], "relaxed_in": "r²SCAN", "starting_structure": "a calculated one from the Alexandria database"}, "ground_state": {"method": "r²SCAN", "program": "dft", "energy_above_hull_meV_per_atom": 79, "magnetic_order": "none"}, "notes_on_the_results": {"notes": ["By Löwdin's projections, In's p orbital along the axis of Vzz holds 0.52 electrons, and the two across it 0.57 each on average. These counts move charge from anions to cations, so they compare only between sites with like neighbours, and to about 0.03 electron. In our tests an imbalance of under 0.2 electron followed the gradient poorly.", "At Sn, a coarser mesh of k-points may change the gradient by up to a quarter, or by 0.04 × 10²¹ V/m² where it is small.", "The remaining notes are on the crystal's structure and ground state.", "The crystal's relaxation began in space group Fmmm with 3 atoms in the primitive cell, and ended within 0.03 Å of the higher symmetry of space group I4/mmm.", "Another structure of this formula, one from Alexandria in space group Cmmm, lies 17 meV per atom below the crystal."]}, "run_times": {"this_property": ["r²SCAN single point with electric field gradients, 2 runs (3 atoms): 10 s (5,400 k-points) and 17 s (12,500 k-points) on 16 vCPUs (AMD EPYC).", "r²SCAN single point (3 atoms, 2,700 k-points): 38 s on 4 vCPUs (AMD EPYC).", "Together these used 9.7 vCPU-minutes."]}}